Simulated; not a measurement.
{"material": "amorphous SiO₂/largely crystalline HfO₂ with an oxide layer of 50% La and 50% Y", "family": "dipole layers between amorphous silica and largely crystalline hafnia", "design": {"dopant": "Y", "codopant": "La", "share": 50}, "added_cations_1e14_per_cm2": {"La": 3.63, "Y": 3.63}, "method": "Learned potentials made this structure. NEP89 quenched the two films, and PET-MAD relaxed them, and then, with every mass set to 25 u, melted the middle of the stack at 5000 K, held it at 3200 K for 4.5 ps, cooled it to 1400 K in 9 ps and then to 100 K, and relaxed it. r²SCAN at 500 eV (PAW, Γ point, dipole correction) then relaxed it for up to 12 steps, towards 0.12 eV/Å. Atoms tagged 0 stayed where the potentials put them, and those tagged 2 moved as one body. The undoped stacks' and crystalline oxides' values were calculated beforehand in the DFT code, with the same PAW files. A threshold shift is the vacuum step of a blank, which is the same stack with a layer of HfO₂, less this stack's.", "check_against_measurements": "This method missed its check: for six elements, differences between mean shifts were 0.32 V off, where 0.25 was allowed and predicting no change gives 0.44. That supports a large change's direction, and not its size. The other quantities are unchecked. Measured with Y alone, in other stacks: −0.14 V for 0.1 nm of its oxide, and −0.22 V for 0.7 nm (Zheng et al., IEEE Transactions on Electron Devices, 2022).", "limits": "There is no silicon channel, gate metal or fixed charge, and the layer was put at the interface by hand. The potentials have no explicit long-range electrostatics. PET-MAD's energies favour large dipoles more than r²SCAN's do, so it probably exaggerates differences between layers. The slab's free faces can set its gap. The melt's height is fixed by an assumed volume for each oxide, which the added thickness mostly repeats.", "note": "This is one small glass. Its step scatters from glass to glass by 0.6 to 1.2 V, depending on the layer, so only the mean of many is a prediction. A state's shares are as the DFT code divides it among the atoms, and another division would give other shares.", "zero_of_the_shifts": "The blank only adds HfO₂ to HfO₂, which should shift nothing, yet its vacuum step lies 0.26 ± 0.05 V from that of the stack with no layer, for an unknown cause. So the zero of these shifts is unsure by about that much, and those from the blank were mostly more negative than the measured ones.", "threshold_shift_of_all_cells_V": {"mean": -0.47, "standard_error": 0.073, "cells": 127, "mean_from_the_stack_with_no_layer": -0.209}, "r2SCAN": {"vacuum_step_hafnia_less_silica_eV": -1.392, "slab_gap_eV": 4.014, "highest_filled_state_shares": {"O": 0.93, "Si": 0.0, "Hf": 0.02, "La": 0.04, "Y": 0.01}, "lowest_empty_state_shares": {"O": 0.47, "Si": 0.01, "Hf": 0.24, "La": 0.21, "Y": 0.06}, "threshold_shift_V": -0.152, "largest_force_left_eV_per_angstrom": 0.428, "dopants": {"La": {"effective_coordination_number": 5.27, "oxygen_bond_angstrom": 2.428, "share_of_its_oxygens_on_Si": 0.47, "share_of_its_oxygens_on_Hf": 0.63}, "Y": {"effective_coordination_number": 5.89, "oxygen_bond_angstrom": 2.275, "share_of_its_oxygens_on_Si": 0.35, "share_of_its_oxygens_on_Hf": 0.7}}, "Si_O_Si_bridges": 42, "oxygens_on_one_Si": 12, "O_O_bonds": 0}, "structure_from_the_learned_potentials": {"cell_angstrom": [10.5, 10.5, 29.0], "elements": "O Si Si Si O O O Si O O O O O O O Si O O Si Si O O Si O O Si O O Si O Si O Si O Si O O O Si O O O O O Si Si O O O Si O O O O Si O O Si O O O O O Si O Si O Si Si Si O O O O O Hf O Hf O O Hf Hf Hf Hf Hf O O O Hf O O O O Hf O Hf O O O O O O O O O O O O O Hf O Hf Hf O Hf Hf O O O O Hf Hf O O O Hf O O Hf O Hf Hf Hf O O O Hf O O O O Hf O O O La O Y La Y O O La Y La O O O Y O O O O O", "tags": "11101010011010101100010010001110100001111110111101101010100001010011101011112111111121212122222122121222122212212221111121112221112222112212212111111111111111111111", "positions_angstrom": [[0.627, 7.724, 15.803], [6.535, 9.635, 10.228], [10.338, 4.424, 13.162], [6.634, 8.382, 7.274], [2.677, 6.946, 14.659], [3.826, 2.789, 8.589], [7.584, 0.359, 10.234], [9.465, 2.589, 8.042], [0.504, 2.255, 7.578], [7.844, 6.911, 13.04], [2.704, 5.801, 12.014], [0.215, 10.23, 7.535], [6.95, 8.346, 11.102], [9.564, 5.928, 5.854], [5.197, 10.163, 10.984], [0.152, 10.073, 5.9], [2.793, 9.389, 11.171], [3.689, 0.307, 13.314], [8.408, 1.641, 5.605], [4.251, 2.934, 7.049], [5.741, 6.997, 7.276], [0.342, 4.619, 11.675], [5.97, 5.375, 7.197], [7.142, 5.053, 6.133], [6.936, 2.867, 10.646], [5.689, 0.572, 5.867], [8.088, 7.968, 6.731], [10.138, 7.206, 8.165], [1.362, 10.111, 10.87], [0.259, 3.108, 13.971], [6.367, 4.347, 10.177], [8.391, 1.663, 7.24], [3.635, 3.274, 10.146], [6.766, 9.087, 8.716], [2.854, 0.858, 5.913], [1.548, 0.157, 5.241], [4.211, 0.313, 5.197], [1.376, 0.821, 9.752], [0.024, 7.498, 9.722], [3.79, 2.252, 11.366], [4.806, 4.397, 10.546], [0.482, 8.994, 10.071], [2.233, 4.056, 10.056], [4.683, 4.481, 6.75], [8.305, 7.961, 11.856], [1.259, 6.397, 15.159], [0.212, 5.718, 14.106], [9.277, 2.327, 9.625], [3.076, 2.492, 5.988], [4.062, 9.688, 12.131], [1.176, 6.43, 9.977], [6.43, 4.784, 8.633], [9.327, 7.269, 10.828], [9.149, 4.119, 7.645], [7.494, 5.336, 12.73], [2.651, 0.53, 7.523], [1.5, 5.176, 16.235], [9.586, 7.378, 6.631], [9.504, 0.503, 5.206], [8.792, 3.213, 5.206], [6.974, 1.133, 5.016], [4.656, 8.42, 12.973], [6.045, 9.573, 6.361], [8.172, 1.784, 10.665], [5.433, 1.809, 6.904], [8.686, 4.574, 6.151], [8.74, 9.291, 12.67], [8.549, 0.337, 13.241], [1.666, 5.26, 10.964], [1.196, 0.878, 8.157], [0.826, 0.164, 12.265], [10.424, 8.464, 5.734], [6.608, 7.833, 18.232], [1.633, 2.453, 16.094], [1.512, 2.524, 20.32], [8.328, 6.708, 17.679], [10.207, 1.264, 22.168], [3.178, 3.74, 19.866], [3.56, 0.053, 18.473], [9.43, 0.43, 17.363], [5.066, 1.206, 17.588], [10.458, 4.03, 19.814], [10.217, 8.86, 19.87], [6.89, 9.044, 19.842], [6.707, 5.043, 23.557], [1.674, 4.941, 19.47], [4.958, 8.995, 23.922], [5.011, 2.577, 20.303], [4.958, 7.627, 22.451], [5.448, 6.874, 15.327], [3.202, 3.792, 21.971], [6.707, 6.511, 22.162], [10.21, 3.792, 21.974], [10.206, 5.041, 23.56], [3.205, 1.263, 22.166], [8.352, 1.327, 18.756], [4.954, 3.746, 23.922], [1.459, 8.992, 23.923], [6.212, 4.778, 13.539], [10.206, 6.511, 22.167], [3.358, 2.672, 18.116], [1.459, 3.745, 23.934], [1.456, 0.934, 23.984], [8.457, 0.938, 23.982], [3.363, 7.79, 18.216], [8.453, 6.19, 23.981], [6.714, 3.79, 21.974], [4.958, 0.936, 23.976], [6.79, 2.591, 18.139], [4.957, 2.377, 22.45], [6.714, 9.04, 21.968], [9.926, 9.333, 16.237], [1.456, 7.626, 22.448], [1.456, 6.188, 23.981], [8.457, 7.628, 22.449], [4.979, 6.548, 18.624], [5.067, 10.264, 16.197], [9.532, 5.304, 18.565], [6.749, 5.363, 18.405], [1.433, 7.807, 20.366], [10.207, 10.288, 23.554], [2.987, 9.037, 19.756], [1.199, 10.121, 19.416], [8.817, 1.531, 12.137], [3.208, 6.512, 22.166], [6.709, 10.292, 23.553], [10.209, 9.041, 21.967], [4.969, 8.118, 20.261], [6.515, 3.822, 19.784], [8.414, 7.73, 20.308], [1.456, 2.379, 22.458], [8.459, 2.381, 22.455], [3.206, 10.288, 23.553], [8.462, 3.746, 23.932], [10.17, 2.649, 18.349], [4.765, 5.139, 20.019], [3.206, 5.041, 23.558], [6.71, 1.263, 22.163], [8.663, 10.3, 20.023], [4.958, 6.188, 23.984], [8.46, 8.995, 23.924], [3.155, 3.787, 16.236], [3.206, 9.04, 21.966], [6.536, 0.174, 18.687], [8.709, 4.382, 13.149], [10.04, 3.886, 16.299], [3.788, 4.147, 14.397], [4.236, 6.188, 13.357], [6.454, 8.852, 14.771], [6.089, 4.864, 15.909], [7.004, 0.54, 13.698], [1.391, 10.279, 16.082], [5.038, 2.243, 13.276], [1.194, 1.096, 14.132], [3.176, 8.789, 16.099], [9.782, 8.212, 18.039], [8.376, 2.846, 20.271], [8.216, 5.391, 16.156], [1.516, 1.251, 18.008], [4.98, 2.609, 16.035], [7.175, 5.366, 11.134], [4.279, 5.215, 17.241], [8.28, 8.235, 15.997], [9.582, 0.288, 14.529]]}, "structure_after_r2SCAN": {"cell_angstrom": [10.5, 10.5, 29.0], "elements": "O Si Si Si O O O Si O O O O O O O Si O O Si Si O O Si O O Si O O Si O Si O Si O Si O O O Si O O O O O Si Si O O O Si O O O O Si O O Si O O O O O Si O Si O Si Si Si O O O O O Hf O Hf O O Hf Hf Hf Hf Hf O O O Hf O O O O Hf O Hf O O O O O O O O O O O O O Hf O Hf Hf O Hf Hf O O O O Hf Hf O O O Hf O O Hf O Hf Hf Hf O O O Hf O O O O Hf O O O La O Y La Y O O La Y La O O O Y O O O O O", "tags": "11101010011010101100010010001110100001111110111101101010100001010011101011112111111121212122222122121222122212212221111121112221112222112212212111111111111111111111", "positions_angstrom": [[0.914, 7.9, 15.18], [6.576, 9.643, 10.22], [10.489, 4.537, 12.763], [6.634, 8.382, 7.274], [2.946, 6.669, 14.564], [3.826, 2.789, 8.589], [7.577, 0.399, 10.212], [9.465, 2.589, 8.042], [0.504, 2.255, 7.578], [7.931, 6.931, 13.002], [2.812, 5.983, 11.826], [0.215, 10.23, 7.535], [7.059, 8.402, 11.127], [9.564, 5.928, 5.854], [5.214, 10.131, 10.969], [0.152, 10.073, 5.9], [2.793, 9.361, 11.078], [3.638, 0.267, 13.213], [8.408, 1.641, 5.605], [4.251, 2.934, 7.049], [5.741, 6.997, 7.276], [0.385, 4.836, 11.269], [5.97, 5.375, 7.197], [7.142, 5.053, 6.133], [6.977, 2.89, 10.656], [5.689, 0.572, 5.867], [8.088, 7.968, 6.731], [10.138, 7.206, 8.165], [1.375, 10.126, 10.793], [0.496, 3.208, 13.466], [6.387, 4.351, 10.174], [8.391, 1.663, 7.24], [3.607, 3.284, 10.124], [6.766, 9.087, 8.716], [2.854, 0.858, 5.913], [1.548, 0.157, 5.241], [4.211, 0.313, 5.197], [1.419, 0.883, 9.742], [0.077, 7.594, 9.664], [3.592, 2.239, 11.321], [4.849, 4.307, 10.641], [0.426, 9.119, 9.956], [2.354, 4.249, 9.86], [4.683, 4.481, 6.75], [8.43, 8.011, 11.857], [1.39, 6.414, 14.834], [0.383, 5.815, 13.702], [9.307, 2.339, 9.617], [3.076, 2.492, 5.988], [4.05, 9.647, 12.055], [1.394, 6.715, 9.81], [6.43, 4.784, 8.633], [9.449, 7.304, 10.833], [9.149, 4.119, 7.645], [7.603, 5.367, 12.661], [2.651, 0.53, 7.523], [1.423, 5.208, 15.939], [9.586, 7.378, 6.631], [9.504, 0.503, 5.206], [8.792, 3.213, 5.206], [6.974, 1.133, 5.016], [4.597, 8.403, 12.978], [6.045, 9.573, 6.361], [8.205, 1.802, 10.645], [5.433, 1.809, 6.904], [8.686, 4.574, 6.151], [8.88, 9.324, 12.681], [8.655, 0.391, 13.198], [1.792, 5.469, 10.734], [1.196, 0.878, 8.157], [0.803, 0.093, 12.184], [10.424, 8.464, 5.734], [6.817, 8.098, 17.627], [1.691, 2.554, 15.7], [1.719, 2.7, 19.732], [8.549, 6.856, 17.283], [10.363, 1.402, 21.575], [3.406, 4.029, 19.226], [3.772, 0.222, 18.126], [9.849, 0.288, 17.313], [5.173, 1.349, 17.173], [10.649, 4.179, 19.289], [10.365, 9.158, 19.275], [7.021, 9.234, 19.287], [6.863, 5.181, 22.964], [1.824, 5.129, 18.921], [5.114, 9.133, 23.328], [5.209, 2.762, 19.671], [5.114, 7.765, 21.858], [5.584, 6.855, 15.55], [3.358, 3.93, 21.378], [6.863, 6.649, 21.569], [10.366, 3.93, 21.381], [10.362, 5.179, 22.967], [3.361, 1.401, 21.573], [8.526, 1.485, 18.298], [5.11, 3.884, 23.328], [1.615, 9.13, 23.33], [6.365, 4.775, 13.508], [10.362, 6.649, 21.574], [3.474, 2.742, 17.593], [1.615, 3.883, 23.34], [1.612, 1.072, 23.39], [8.613, 1.076, 23.389], [3.502, 7.972, 17.587], [8.609, 6.328, 23.387], [6.87, 3.928, 21.381], [5.114, 1.074, 23.382], [7.026, 2.89, 17.51], [5.113, 2.515, 21.857], [6.87, 9.178, 21.375], [10.24, 9.426, 15.867], [1.612, 7.764, 21.855], [1.612, 6.326, 23.388], [8.613, 7.766, 21.856], [5.133, 6.789, 17.904], [5.171, 10.401, 15.819], [9.534, 5.45, 18.333], [6.91, 5.59, 17.9], [1.539, 7.964, 19.79], [10.363, 10.426, 22.961], [3.14, 9.132, 19.218], [1.443, 10.338, 19.113], [8.881, 1.572, 12.084], [3.364, 6.65, 21.573], [6.865, 10.43, 22.96], [10.365, 9.179, 21.374], [5.133, 8.243, 19.654], [6.69, 4.054, 19.265], [8.552, 7.926, 19.684], [1.612, 2.517, 21.864], [8.615, 2.519, 21.862], [3.362, 10.426, 22.96], [8.618, 3.884, 23.339], [10.259, 2.785, 17.814], [4.976, 5.395, 19.47], [3.362, 5.179, 22.965], [6.866, 1.401, 21.57], [8.725, 10.51, 19.636], [5.114, 6.326, 23.39], [8.616, 9.133, 23.331], [3.179, 3.898, 15.792], [3.362, 9.178, 21.373], [6.734, 0.412, 18.148], [8.866, 4.42, 12.91], [10.06, 3.823, 15.716], [3.706, 4.032, 13.892], [4.377, 6.071, 13.134], [6.612, 8.808, 14.765], [6.345, 4.699, 15.864], [7.106, 0.524, 13.639], [1.613, 10.415, 15.7], [5.126, 2.236, 13.108], [1.456, 1.254, 13.799], [3.301, 8.913, 15.392], [10.186, 8.158, 17.553], [8.505, 2.942, 19.749], [8.455, 5.472, 15.781], [1.672, 1.402, 17.67], [5.083, 2.718, 15.554], [7.158, 5.433, 11.092], [4.32, 5.083, 17.005], [8.599, 8.332, 15.608], [9.713, 0.528, 14.437]]}, "run_times": ["melt and quench of 2 cells with the learned potential PET-MAD, 64 runs (164 atoms): 2,555 to 6,030 s each on 4 vCPUs (AMD EPYC, Intel Xeon).", "r²SCAN relaxation, 128 runs (164 atoms): 91 to 1,056 s each on 16 vCPUs (AMD EPYC, Intel Xeon).", "HSE06 single point, 4 runs (164 atoms): 394 to 1,043 s each on 16 vCPUs (AMD EPYC, Intel Xeon)."]}